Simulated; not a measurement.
{"formula": "Bi2PdO4", "space_group": "P4/ncc", "property": "Seebeck coefficient against doping and temperature", "of": {"carriers": "holes"}, "method": {"name": "Boltzmann equation at a constant relaxation time, on HSE06's bands with spin–orbit coupling, as our own script fitted them to its levels and r²SCAN's", "program": "The DFT code and BoltzTraP2 26.3.1", "known_error": "In our tests on 16 doped crystals with gaps under 1 eV in r²SCAN, it missed 66 measured coefficients by 20 μV/K in the median, and nine in ten by under 70. Our checks add no k-points between the lines that a note describes, so a value can occasionally be off by several times what they show, above all where many bands cross near an edge, as in a supercell."}, "notes": ["Each mass is that of one parabolic band with as many holes and the same conductivity or Seebeck coefficient.", "While one sign of carrier conducts, the coefficient depends on how the relaxation time changes with energy, and not on its length. The second set of values has scattering in proportion to the density of states, which in doped crystals missed measurements by more, nearly always falling short, and sometimes had the wrong sign.", "The highest power factor is sought among the dopings of 10¹⁷ to 10²¹ per cm³ that give the coefficient the carriers' own sign, and leave the Fermi level within 0.5 eV of the gap.", "Doping only moves the Fermi level in the static crystal's bands, which is crude at 10²¹ per cm³. Phonon drag and polarons are left out, and whether the crystal can be so doped or so heated isn't calculated."], "caution": "Some of these results are doubtful; see the notes after them.", "values": {"net_doping_per_cm3": [1e+18, 1e+19, 1e+20, 1e+21], "seebeck_coefficient_microvolt_per_K": {"300 K": [697, 499, 298, 81], "600 K": [727, 528, 328, 116], "900 K": [739, 544, 345, 134]}, "seebeck_coefficient_with_scattering_by_density_of_states_microvolt_per_K": {"300 K": [733, 534, 333, 111], "600 K": [764, 565, 365, 151], "900 K": [770, 582, 382, 170]}, "seebeck_coefficient_by_axis_microvolt_per_K": {"a": {"300 K": [null, null, null, null], "600 K": [null, null, null, null], "900 K": [null, null, null, null]}, "c": {"300 K": [698, 499, 299, 82], "600 K": [727, 529, 329, 116], "900 K": [742, 545, 345, 135]}}, "conductivity_over_relaxation_time_1e18_per_ohm_m_s": {"300 K": [0.025, 0.25, 2.6, 28], "600 K": [0.027, 0.27, 2.7, 28], "900 K": [0.027, 0.27, 2.7, 28]}, "conductivity_over_relaxation_time_by_axis_1e18_per_ohm_m_s": {"a": {"300 K": [null, null, null, null], "600 K": [null, null, null, null], "900 K": [null, null, null, null]}, "c": {"300 K": [0.073, 0.73, 7.4, 81], "600 K": [0.078, 0.78, 7.8, 81], "900 K": [0.08, 0.79, 7.9, 81]}}, "undoped_seebeck_coefficient_microvolt_per_K": {"900 K": -53}, "undoped_seebeck_coefficient_with_scattering_by_density_of_states_microvolt_per_K": {"900 K": -409}, "undoped_seebeck_coefficient_by_axis_microvolt_per_K": {"a": {"900 K": -871}, "c": {"900 K": 490}}, "undoped_conductivity_over_relaxation_time_1e18_per_ohm_m_s": {"900 K": 0.0025}, "undoped_conductivity_over_relaxation_time_by_axis_1e18_per_ohm_m_s": {"a": {"900 K": 0.0015}, "c": {"900 K": 0.0044}}, "undoped_carriers_of_each_sign_per_cm3": {"900 K": 4.1e+16}, "fermi_level_below_the_valence_band_top_eV": {"300 K": [-0.16, -0.1, -0.04, 0.06], "600 K": [-0.35, -0.23, -0.11, 0.06], "900 K": [-0.54, -0.36, -0.18, 0.05]}, "conductivity_mass_in_electron_masses": {"300 K": [1.1, 1.1, 1.1, 1.0], "600 K": [1.1, 1.1, 1.0, 1.0], "900 K": [1.0, 1.0, 1.0, 1.0]}, "seebeck_mass_in_electron_masses": {"300 K": [4.9, 4.8, 4.7, 2.8], "600 K": [3.0, 3.0, 3.0, 2.1], "900 K": [2.3, 2.3, 2.2, 1.7]}, "highest_power_factor_over_relaxation_time_1e10_W_per_m_K2_s": {"300 K": 31, "600 K": 46, "900 K": 56}, "doping_at_that_power_factor_per_cm3": {"300 K": 4e+20, "600 K": 5e+20, "900 K": 6e+20}, "seebeck_coefficient_at_that_power_factor_microvolt_per_K": {"300 K": 183, "600 K": 186, "900 K": 186}, "gap_of_these_bands_eV": 1.43}, "structure": {"origin_choice": 2, "cell": {"a": 8.654, "c": 5.948}, "sites": [["Bi", "8f", 0.0787, 0.9213, 0.25], ["Pd", "4c", 0.25, 0.25, 0.0811], ["O", "16g", 0.0432, 0.1406, 0.0879]], "relaxed_in": "r²SCAN", "starting_structure": "a measured one from the Crystallography Open Database"}, "ground_state": {"method": "r²SCAN", "program": "dft", "energy_above_hull_meV_per_atom": 0, "magnetic_order": "none"}, "notes_on_the_results": {"notes": ["The bands are r²SCAN's, corrected by a fit to HSE06's own levels at 35 k-points. Near the edges the fit misses a point that is left out of it by about 5 meV, on average.", "The bands have a gap of 1.43 eV, against a gap of 0.25 eV in r²SCAN with spin–orbit coupling.", "Within 0.3 eV of their top, the valence bands have maxima at X (one valley, shared by 2 bands). Valleys with a barrier of under 15 meV between them count as one. Where two bands cross, the interpolation can make the crossing look like a valley.", "The sums count the calculated bands' states within 1.2 eV of the band edges, with BoltzTraP2's limit on the Fermi function's argument (fd._FD_XMAX) set to 60. For the second set, our script finds the mean squared velocity at each energy in bins of 0.005 meV, on up to eight randomly shifted k-meshes.", "BoltzTraP2 interpolated the bands from 403 k-points that symmetry leaves distinct, and misses further points near the edges by about 1 meV. The crystal's lattice planes lie up to 8.7 Å apart, so each k-point near a band edge was put on a line of 12 across the zone, at right angles to those planes. As a check, the sums were repeated with lines of half as many, with other random shifts. That changes the given tables of Seebeck coefficients and conductivities by 1% or less, with a coefficient's size taken as at least 86 μV/K and at most 500. The values along an axis are null wherever it conducts under 2% as well as the best, since the fit's errors of a few meV can exceed the bands' own dispersion along it.", "The undoped values hang on the gap, and the coefficient above all on the assumption that electrons and holes have the same relaxation time. At 900 K they hold only for a perfect crystal, since a real one's defects can outnumber so few carriers. At 300 and 600 K so few carriers cross the gap that they aren't given.", "The values without an axis are for grains of all orientations side by side. It can conduct under 5% as well in the plane of a and b as it does at best, so the coefficient there is of little use, and a few carriers of the other sign can set it.", "The remaining notes are on the crystal's structure and ground state.", "The ground state's band edges weren't searched for again with spin–orbit coupling, so its gap with that may be too wide.", "In r²SCAN, a gap as narrow as this crystal's is often half the real one, or less."]}, "run_times": {"this_property": ["r²SCAN+SOC single point with band energies, 9 runs (28 atoms, 54 k-points): from 23 s (bands at 5 k-points) to 1.7 min (bands at 46 k-points) on 16 vCPUs (AMD EPYC), summing to 8.3 min.", "Gaussian-process model of a hybrid's correction to the bands, 3 runs: 1 to 2 s each on 4 vCPUs (AMD EPYC), summing to 4 s.", "HSE06+SOC single point with band energies, 5 runs (28 atoms, 8 k-points, bands at 6 k-points, light settings): 1.7 to 2.1 min each on 32 vCPUs (AMD EPYC), summing to 9.6 min.", "r²SCAN+SOC single point with band energies, 4 runs (28 atoms, 54 k-points): from 77 s to 5.0 min (both of those: bands at 47 k-points) on 16 vCPUs (Intel Xeon), summing to 12 min.", "BoltzTraP2, band interpolation and Boltzmann transport, 2 runs (28 atoms, 10 bands): 15 s (403 irreducible k-points) and 16 s (322 irreducible k-points) on 4 vCPUs (Intel Xeon).", "BoltzTraP2, band interpolation and search for valleys (28 atoms, 10 bands, 220 irreducible k-points): 5 s on 4 vCPUs (Intel Xeon).", "Together these used 11 vCPU-hours."]}}